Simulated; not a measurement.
{"formula": "NaSi2N3", "space_group": "Cmc2_1", "property": "effective masses", "method": {"name": "r²SCAN without spin–orbit coupling or phonons, as the bare bands' conductivity masses, averaged over each edge's carriers at 300 K", "program": "The DFT code and BoltzTraP2 26.3.1", "known_error": "In our tests against HSE06 with spin–orbit coupling, r²SCAN's mean masses were 8% off for the electrons of 12 semiconductors and 13% off for the holes of nine, which were mostly too light."}, "notes": ["A carrier's mass is the harmonic mean over directions.", "The distance to the next band is the least at one k-point, among the states within 0.1 eV of the edge.", "Coordinates of k are in the reciprocal axes of the conventional cell.", "The remaining notes are on the crystal's structure and ground state.", "The gap in r²SCAN is typically 20 to 30% too narrow, by our tests."], "structure": {"cell": {"a": 9.453, "b": 5.489, "c": 4.875}, "sites": [["Na", "4a", 0, 0.1638, 0], ["Si", "8b", 0.1708, 0.3462, 0.4728], ["N", "4a", 0, 0.2735, 0.5152], ["N", "8b", 0.2192, 0.3747, 0.1253]], "relaxed_in": "r²SCAN", "starting_structure": "a calculated one from the Materials Project"}, "values": {"electron_mass_mₑ": 0.41, "electron_masses_by_direction_mₑ": {"along c": 0.39, "along b": 0.41, "along a": 0.44}, "electron_density_of_states_mass_mₑ": 0.41, "effective_density_of_conduction_states_at_300_K_per_cm3": 6.5e+18, "conduction_bottom_at": "Γ", "distance_to_the_next_conduction_band_eV": 0.58, "hole_mass_mₑ": 1.8, "hole_masses_by_direction_mₑ": {"along a": 0.9, "along c": 3.5, "along b": 4.1}, "hole_density_of_states_mass_mₑ": 3.4, "effective_density_of_valence_states_at_300_K_per_cm3": 1.6e+20, "valence_top_at": "near k = (0, 0, 0.27)", "distance_to_the_next_valence_band_eV": 0.21}, "ground_state": {"method": "r²SCAN", "program": "dft", "energy_above_hull_meV_per_atom": 0, "magnetic_order": "none"}, "run_times": {"this_property": ["r²SCAN single point with band energies, 3 runs (12 atoms, 72 k-points): from 6 s (bands at 1 k-point) to 10 s (bands at 84 k-points) on 4 vCPUs (AMD EPYC), summing to 23 s.", "r²SCAN single point with band energies, 4 runs (12 atoms, 72 k-points): from 7 s (bands at 214 k-points) to 12 s (bands at 320 k-points) on 16 vCPUs (AMD EPYC), summing to 36 s.", "BoltzTraP2, band interpolation and Boltzmann transport (12 atoms, 3 bands, 535 irreducible k-points): 42 s on 4 vCPUs (AMD EPYC).", "Together these used 14 vCPU-minutes."]}}